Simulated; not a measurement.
{"formula": "La2MgZnTe5", "space_group": "Cmc2_1", "property": "point defect", "of": {"defect": "interstitial H"}, "method": {"name": "r²SCAN+rVV10 supercell at one k-point, searched from several starting structures in PBEsol, corrected for its size, and set against HSE06's band edges", "program": "VASP 6.6.1, with our DFT code for the band edges and the permittivity, and pydefect 0.10.1 for the correction", "known_error": "Hydrogen's levels were 0.07 eV from measured ones on average in eight semiconductors; formation energies were 0.5 eV off for Schottky and Frenkel pairs, nearly all in halides, and a like calculation of neutral oxygen vacancies was 0.8 eV off."}, "notes": ["Charges from +1 to −1 were calculated, in a supercell of 54 atoms whose images lie 11.5 Å apart. There, at one mean-value k-point, away from Γ, VASP relaxed eleven defect structures with PBEsol, and then, with r²SCAN+rVV10, the best at each charge that the defect held. A relaxation stops, often at its first step in the second functional, once it is predicted to gain under 4 meV more in the first or 8 meV in the second, and that gain is counted. One that runs out of steps may have up to 50 meV left. The size correction (after Kumagai and Oba) uses a static permittivity of 19 to 20 by axis.", "H₂ is taken as no richer than at 1000 K and 1 bar, and all else is at 0 K.", "Only its likeliest places were calculated, so a lower one may have been missed. Only the nearest neighbours are listed, so longer bonds may be left out.", "The remaining notes are on the crystal's structure and ground state.", "Without spin–orbit coupling, a narrow gap in r²SCAN+rVV10 of a compound of Sb, Te, Hg or Tl can be too wide as well as too narrow.", "With spin–orbit coupling a gap in r²SCAN+rVV10 is usually too narrow, so it needn't be nearer the real one than the gap without."], "caution": "Some of these results are doubtful; see the notes after them.", "values": {"host_band_gap_eV": 1.37, "stable_charges": [1, -1], "transition_levels": [{"charges": "+1/-1", "above_valence_band_eV": 0.66, "below_conduction_band_eV": 0.71}], "formation_energy_with_fermi_level_at_valence_band_top_eV": {"+1": 1.25, "0": 2.08, "-1": 2.58}, "formation_energy_with_fermi_level_in_mid_gap_eV": 1.89, "growth_for_these_energies": {"favours_the_defect": "most", "chemical_potentials_from_elements_at_0_K_eV": {"H": -0.71}, "in_equilibrium_with": ["H₂ gas at 1000 K and 1 bar"]}, "capture_of_a_carrier": {"charge_before": 0, "captures": "hole", "zero_phonon_line_eV": 0.83, "relaxation_energy_eV": 0.63, "mean_phonon_energy_meV": null, "huang_rhys_factor": null, "classical_barrier_to_nonradiative_capture_eV": null, "emission_peak_if_radiative_eV": null, "emission_width_at_300_K_eV": null}}, "structure": {"cell": {"a": 4.366, "b": 19.011, "c": 12.95}, "sites": [["La", "4a", 0, 0.1132, 0], ["La", "4a", 0, 0.1307, 0.3839], ["Mg", "4a", 0, 0.2025, 0.6738], ["Zn", "4a", 0, 0.4367, 0.2318], ["Te", "4a", 0, 0.0468, 0.6246], ["Te", "4a", 0, 0.2861, 0.0231], ["Te", "4a", 0, 0.3103, 0.3335], ["Te", "4a", 0, 0.3544, 0.688], ["Te", "4a", 0, 0.4977, 0.9078]], "relaxed_in": "r²SCAN+rVV10", "starting_structure": "a calculated one from the Alexandria database"}, "ground_state": {"method": "r²SCAN+rVV10", "program": "our DFT code", "energy_above_hull_meV_per_atom": 21, "magnetic_order": "none"}, "notes_on_the_results": {"notes": ["Aligned by the mean electrostatic potential, HSE06's valence-band top lies 0.24 eV below r²SCAN+rVV10's, and its conduction-band bottom 0.07 eV above r²SCAN+rVV10's, whose gap is 1.06 eV with the supercell's settings. These values leave out spin–orbit coupling, which narrows the ground state's gap by 0.20 eV. Unless it is said below, a deep level stays put while those edges move, so its depth changes by that edge's shift.", "The level (+1/−1) takes more than one electron at once (negative U), and there the charge 0 lies 0.17 eV higher.", "At a charge of +1, it has 1 Te at 1.78 Å. At a charge of −1, it has 2 La at 2.07 Å.", "At a charge of 0 the defect can capture a hole from the valence-band top, which frees 0.83 eV. The atoms then rearrange, by 6.2 amu^½ Å in mass-weighted distance, and give 0.63 eV to phonons, so the emission peaks at 0.21 eV. Of that relaxation, 0.05 eV is the correction for the cell's size, mostly for the ions' polarisation beyond it. The motion and its forces are only those within the cell. An atom moves by 1.5 Å or more, so that distance is too long if a like site lies nearer. By the forces that set off that motion, the phonons' mean energy is 50 meV, and so the Huang–Rhys factor is 13. That makes the band 0.42 eV wide at half its height in the cold, and 0.48 eV at 300 K. The two states' parabolas cross 0.02 eV up, which is the classical barrier to capture without light. Any error in HSE06's gap passes into these energies. This capture is at the level (+1/0), 0.83 eV above the valence-band top and 0.54 eV below the conduction-band bottom. That isn't among the levels above, since the state at a charge of 0 misses being stable by 0.17 eV where it comes nearest. In that state, with one unpaired electron and 48% of the atoms' spin on one Te and one H, it has 1 Te at 2.16 Å and 2 La at 2.23 to 2.27 Å. One pair of parabolas doesn't describe so long a move, so the phonons' energy, the Huang–Rhys factor and the barrier can't be trusted. By these energies so much of what the capture frees goes to phonons that it would hardly give light, so its peak and width are only for information. In our tests in GaN, this method's emission peaks were 0.15 to 0.9 eV too low.", "Much of the conduction-band bottom lies on La, whose 4f levels r²SCAN+rVV10 misplaces, so the defect's levels are less sure than usual."]}, "run_times": {"this_property": ["Our DFT code, r²SCAN single point, 2 runs (18 atoms): 21 s (20 k-points) and 51 s (80 k-points) on 4 vCPUs (AMD EPYC).", "Our DFT code, r²SCAN single point with band energies (18 atoms, 20 k-points, bands at 48 k-points): 22 s on 16 vCPUs (AMD EPYC).", "Our DFT code, r²SCAN single point with band energies, 2 runs (18 atoms): 28 s (60 k-points, bands at 4 k-points) and 34 s (20 k-points, bands at 16 k-points) on 4 vCPUs (AMD EPYC).", "Our DFT code, HSE06 single point with band energies (18 atoms, 48 k-points, bands at 1 k-point): 13 min on 32 vCPUs (AMD EPYC).", "Our DFT code, r²SCAN DFPT Γ-point phonons, permittivity and Born charges with their ground state (18 atoms, 81 k-points, further k-points of its own for the field's response): 5.0 min on 16 vCPUs (AMD EPYC).", "pydefect, finite-size charge corrections, 20 runs: 2 s each on 4 vCPUs, summing to 40 s.", "Its runs, timed or not, include those on the perfect crystal, and any on an element, but not those behind its hull of competing phases."]}}